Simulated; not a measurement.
{"formula": "SnTe", "space_group": "Fm-3m", "property": "the gap in a hybrid made for molecules, with unscreened exchange at long range", "method": {"name": "a long-range corrected hybrid, starting from the crystal as relaxed in r²SCAN", "program": "dft", "settings": {"hybrid": "LC-wPBE"}, "run_in": "LC-ωPBE", "as_run": ["The DFT code calculated the crystal as relaxed in r²SCAN, with no atom moved, in LC-ωPBE, which has no exact exchange at short range and 100% at long range, on PBE."], "in_general": "CAM-B3LYP (Yanai et al., 2004) and LC-ωPBE (Vydrov and Scuseria, 2006) lack a crystal's screening. Spin–orbit coupling and zero-point motion are left out. Allowing for those, in our tests CAM-B3LYP's gaps were 1 to 3 eV too wide in semiconductors and main-group oxides, and LC-ωPBE's 4 to 5, reaching 5 and 7 with partly filled d shells. CAM-B3LYP was within about 1 eV in alkali halides and alkaline-earth fluorides. The DFT code gives the levels and the moments. Our own scripts find the band edges, taking levels between the k-mesh's points from a like hybrid of shorter range.", "caveats": ["Spin–orbit coupling, which is left out, may narrow this gap. In our tests on 257 tellurides, pooled over methods from PBE and r²SCAN to hybrids and G₀W₀, it took 0.2 eV off the gap in the median, and up to 0.6."]}, "notes": ["The DFT code calculated the crystal as relaxed in r²SCAN, with no atom moved, in LC-ωPBE, which has no exact exchange at short range and 100% at long range, on PBE."], "structure": {"cell": {"a": 6.37}, "sites": [["Sn", "4a", 0, 0, 0], ["Te", "4b", 0.5, 0.5, 0.5]], "relaxed_in": "r²SCAN", "starting_structure": "a measured one from the Crystallography Open Database"}, "values": {"band_gap_by_LC-ωPBE_in_eV": 3.53}, "notes_on_the_results": {"notes": ["Band gap (LC-ωPBE): 3.53 eV, direct, at L. Spin–orbit coupling, which is left out, may narrow this gap. In our tests on 257 tellurides, pooled over methods from PBE and r²SCAN to hybrids and G₀W₀, it took 0.2 eV off the gap in the median, and up to 0.6. r²SCAN's own gap is 0.13 eV, and direct."]}, "run_times": {"this_calculation": ["LC-ωPBE single point (2 atoms, 6×6×6 k-mesh): 13 s on 16 vCPUs (Intel Xeon).", "The DFT code, double-range-separated hybrid single point with band energies (2 atoms, 6×6×6 k-mesh, bands at 2 k-points): 27 s on 16 vCPUs (Intel Xeon).", "Together these used 11 vCPU-minutes."]}}